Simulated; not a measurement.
{"formula": "Zn2TeS", "space_group": "P-4m2", "property": "Raman spectrum", "method": {"name": "harmonic modes at Γ, from force constants, Born charges and Raman tensors by perturbation theory in r²SCAN, with Placzek's formula for a powder's areas at 532 nm and 300 K, off resonance", "program": "The DFT code, with our own scripts for the modes, their symmetries and their areas", "known_error": "In our tests on 40 insulators, half of 110 measured Raman lines were met within 1.4%, and nine in ten within 7%; the line of largest area was the one that is measured strongest in 8 of 10 crystals (whose spectra we took from memory), and no efficiency was set against a measured one."}, "notes": ["Strongest means of largest area. Widths aren't calculated, and a narrow line may stand taller.", "Only a few kinds of bond are examined in naming a mode's motion, so it may also stretch others.", "Stability away from Γ wasn't calculated.", "The values leave out spin–orbit coupling.", "The remaining notes are on the crystal's structure and ground state.", "The gap in r²SCAN is typically 20 to 30% too narrow, by our tests.", "With spin–orbit coupling a gap in r²SCAN is usually too narrow, so it needn't be nearer the real one than the gap without."], "caution": "Some of these results are doubtful; see the notes after them.", "structure": {"cell": {"a": 4.081, "c": 5.728}, "sites": [["Zn", "2g", 0, 0.5, 0.2813], ["Te", "1a", 0, 0, 0], ["S", "1c", 0.5, 0.5, 0.5]], "relaxed_in": "r²SCAN", "starting_structure": "a calculated one from the Open Quantum Materials Database"}, "values": {"lines_allowed_by_symmetry": 6, "strongest_line_cm-1": 191, "strongest_line_percent_of_area": 88, "strongest_line_efficiency_1e-9_per_cm_per_sr": 490, "total_efficiency_1e-9_per_cm_per_sr": 560, "lines": [{"frequency_cm-1": 71, "symmetry": "E", "area_percent_of_strongest": 3, "kinetic_energy_and_motion": "Zn 72%, Te 18%"}, {"frequency_cm-1": 180, "symmetry": "B2", "area_percent_of_strongest": 1, "kinetic_energy_and_motion": "Te 54%, Zn 44%"}, {"frequency_cm-1": 191, "symmetry": "E", "area_percent_of_strongest": "<1", "kinetic_energy_and_motion": "Zn 63%, Te 37%"}, {"frequency_cm-1": 191, "symmetry": "A1", "area_percent_of_strongest": 100, "kinetic_energy_and_motion": "Zn 100%"}, {"frequency_cm-1": 251, "symmetry": "E", "area_percent_of_strongest": 5, "kinetic_energy_and_motion": "S 79%, Zn 20%; stretches Zn–S"}, {"frequency_cm-1": 263, "symmetry": "B2", "area_percent_of_strongest": 4, "kinetic_energy_and_motion": "S 87%; stretches Zn–S"}], "optical_modes_by_where_symmetry_allows_them": {"Raman": "A1", "Raman and infrared": "2B2 + 3E"}, "mean_electronic_permittivity": 6.73}, "ground_state": {"method": "r²SCAN", "program": "dft", "energy_above_hull_meV_per_atom": 68, "magnetic_order": "none"}, "notes_on_the_results": {"notes": ["In the vibration at 191 cm⁻¹, with the largest move of an atom taken as 0.1 Å, the first-order changes of length include +0.05 Å for Zn–S (2.39 Å long) and −0.06 Å for Zn–Te (2.60 Å long).", "With a least direct gap of only 1.42 eV in r²SCAN, the Raman strengths are rough, and in our test a gap of 1.2 eV gave ZnO the wrong strongest line. They grow fast as a gap narrows, so any error in the gap shows in them, and a laser of 2.33 eV that is near the real gap, or above it, gives other strengths, by resonance.", "Polar modes are given at their transverse frequencies, with only the Raman area that is scattered within about 15 cm⁻¹ of those. Their longitudinal and oblique waves scatter at other frequencies, up to 295 cm⁻¹, and are left out of the lines, the total and the shares."]}, "run_times": {"this_property": ["r²SCAN DFPT Γ-point phonons, permittivity and Born charges with their ground state (4 atoms, 256 k-points, 864-point k-mesh for the density and further k-points of its own for the field's response): 86 s on 4 vCPUs (Intel Xeon).", "r²SCAN DFPT Raman tensors and χ⁽²⁾ with their ground state (4 atoms, 144 k-points, 1,152-point k-mesh for the density and further k-points of its own for the field's response): 1.8 min on 16 vCPUs (AMD EPYC).", "Together these used 34 vCPU-minutes."]}}